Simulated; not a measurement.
{"formula": "Y2MnIr4Si3", "space_group": "P-4m2", "property": "magnetic ground state among collinear orders", "method": {"name": "r²SCAN", "program": "dft", "known_error": "On metals of V to Ni other than oxides and halides in our tests, it told rightly whether a magnet has a net moment or is an antiferromagnet in 82 of 96, made strong magnets' net moments 14% too large on average, and gave moments to 13 of 22 that have no magnetic order. Its competing phases and elements may have used any of our builds. Put on one zero, their energies agreed within 0.13 meV per atom in nine of ten, but about one magnetic run in fifty ended in another state."}, "notes": ["The moments are spins alone, and a site's is that within a sphere whose radius is about 0.4 of its atom's shortest bond.", "The values with spin–orbit coupling rest on a further run, with no atom moved and the spins started along c. All the others leave it out.", "Plain r²SCAN's moments in the antiferromagnetic metals that we tested were about right where the measured ones are large, but 1 to 2 μB too high where those are about 2 μB or less. Plain r²SCAN also gives moments, small or large, to many metals that have no magnetic order."], "caution": "Some of these results are doubtful; see the notes after them.", "values": {"magnetic_order": "antiferromagnetic", "kind_of_order_is_decided_in_this_method": true, "net_moment_μB_per_formula_unit": 0.0, "site_moments_μB": {"Mn": [3.36, -3.36]}, "with_spin_orbit": {"sizes_of_spin_moments_μB": {"Mn": 3.34}}, "without_it_on_the_same_k_points": {"sizes_of_spin_moments_μB": {"Mn": 3.36}}, "list_of_orders": [{"order": "the ground state's order (spins opposed in all of the Mn–Mn pairs at 4.06 Å and all at 10.18 Å)", "energy_meV_per_magnetic_atom": -187}, {"order": "spins opposed in all of the Mn–Mn pairs at 4.06 Å and half at 10.18 Å", "energy_meV_per_magnetic_atom": -161}, {"order": "spins opposed in all of the Mn–Mn pairs at 4.06 Å and none at 10.18 Å", "energy_meV_per_magnetic_atom": -153}, {"order": "spins opposed in half of the Mn–Mn pairs at 4.06 Å and none at 10.18 Å", "energy_meV_per_magnetic_atom": -64}, {"order": "parallel spins", "energy_meV_per_magnetic_atom": 0}]}, "structure": {"cell": {"a": 4.091, "c": 10.019}, "sites": [["Y", "2g", 0, 0.5, 0.2529], ["Mn", "1a", 0, 0, 0], ["Ir", "1c", 0.5, 0.5, 0.5], ["Ir", "1d", 0, 0, 0.5], ["Ir", "2g", 0, 0.5, 0.8645], ["Si", "1b", 0.5, 0.5, 0], ["Si", "2g", 0, 0.5, 0.6285]], "relaxed_in": "r²SCAN", "starting_structure": "a calculated one from the Alexandria database"}, "ground_state": {"method": "r²SCAN", "program": "dft", "energy_above_hull_meV_per_atom": 0}, "notes_on_the_results": {"notes": ["By their coarse meshes of k-points, the list's energies can be several meV off.", "Spins are opposed in all of the Mn–Mn pairs at 4.09 Å and in none at 5.79 Å. The spins form alternating (111) layers, 2.8 Å apart.", "This is the lowest state found from seven collinear starts. The list's distances and energies, per Mn, are from rougher runs with fewer k-points, on the structure relaxed from parallel spins. With the two compared states relaxed and with the full k-points, this state lies 229 meV per Mn below parallel spins. The list leaves out further states, from −61 up."]}}